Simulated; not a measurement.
{"formula": "PaHBr2", "space_group": "P6_3/mmc", "property": "orbital make-up of the electronic states", "method": {"name": "r²SCAN+rVV10, with Löwdin's projections of the states", "program": "our DFT code", "known_error": "In our tests on 61 crystals, our DFT code and VASP agreed within 0.05 eV on a centre and 1 point on a share nine times in ten, but another choice of orbitals often changes a share by 10 to 60% of itself, and typically moves a centre by 0.1 eV, or by 0.3 for an early metal's d and 0.7 for a metal's p."}, "notes": ["Our DFT code projects the states on free atoms' orbitals, made orthogonal by Löwdin's method, and our own script averages over energy, so counts and shares are approximate.", "A shell's centre is the mean energy of the middle 80% of its filled states, over all its element's atoms, and its marks are the means around their 10% and 90% points. Its count includes its share of the bonds, so a formally empty shell has one too.", "Energies are from the Fermi level, and states are counted down to −12 eV, or −17 for Pa 6d and Br 4p. A shell may have gaps between its marks, so its centre is a mean and needn't be a level. Weight in a distant band can pull a mark far out, and the centre too.", "In reality the 5f states of Pa are much changed by spin–orbit coupling and by correlation, which are left out, so their figures are only a rough guide.", "Densities of states are of both spins, and are converged to about 5%, except beside narrow peaks and in dips. Those at the Fermi level are averaged over about 0.1 eV, so beside a steep edge they take in its tail.", "The rest of the states lies in shells that aren't named, such as most elements' outer s, or in no orbital, as between the atoms. Most metals' empty p shells aren't projected on, so their neighbours' counts and shares take in part of that weight.", "The d shell of Pa is wide enough to take in part of the neighbours' states, so its weight in the filled states and at the Fermi level can be too high.", "These states are calculated without spin–orbit coupling, which would split Br 4p.", "The remaining notes are on the crystal's structure and ground state.", "Few compounds of Pa have been made, so a missing competing phase is likelier than usual.", "A partly filled 5f shell has several states in r²SCAN, and a calculation can end in one that is up to 0.1 eV per atom above the lowest, with another gap and another ranking of the magnetic orders. In our tests, r²SCAN's volumes for metals with moments on uranium, plutonium or americium ran from 6% too small to 15% too large.", "The ground state's moments on protactinium are the spins alone, without the orbital moments that spin–orbit coupling brings. The real moments on protactinium, and their order, may be quite different, and in many such metals they vanish.", "DFT can miss strong correlation in the 5f bands of protactinium, so the real states at the Fermi level may be quite different.", "Without a U, r²SCAN+rVV10 can turn an insulating oxide or halide with moments into a metal.", "r²SCAN+rVV10 can give a metal moments that are too large, or that the real one lacks, and can choose the wrong order."], "caution": "The crystal's structure or ground state is in some doubt; see the notes after the results.", "values": {"filled_shells": {"Pa 6d": {"electrons_per_atom": 2.1, "centre_eV": -5.21, "lower_mark_eV": -7.0, "upper_mark_eV": -1.3}, "Pa 5f": {"electrons_per_atom": 2.0, "centre_eV": -1.11, "lower_mark_eV": -4.9, "upper_mark_eV": -0.4}, "H 1s": {"electrons_per_atom": 1.0, "centre_eV": -5.51, "lower_mark_eV": -7.3, "upper_mark_eV": -4.4}, "Br 4p": {"electrons_per_atom": 5.1, "centre_eV": -5.27, "lower_mark_eV": -6.5, "upper_mark_eV": -4.5}}, "states_at_the_fermi_level_per_eV_per_atom": 0.046, "mean_states_per_eV_per_atom_in_ranges_from_the_fermi_level": {"−1.5 to 0 eV": 0.33, "−0.3 to 0 eV": 0.11, "0 to 0.3 eV": 0.087, "0 to 1.5 eV": 1.23}, "shares_at_the_fermi_level_percent": {"Pa 5f": 64, "Pa 6d": 32, "Br 4p": 2, "the rest": 2}, "states_at_the_fermi_level_per_eV_per_atom_of_its_element": {"Pa 6d": 0.06, "Pa 5f": 0.12, "H 1s": 0.0, "Br 4p": 0.002}}, "structure": {"cell": {"a": 3.853, "c": 14.428}, "sites": [["Pa", "2b", 0, 0, 0.25], ["H", "2c", "1/3", "2/3", 0.25], ["Br", "4f", "1/3", "2/3", 0.6083]], "relaxed_in": "r²SCAN+rVV10", "starting_structure": "a calculated one from the Open Quantum Materials Database"}, "ground_state": {"method": "r²SCAN+rVV10", "program": "our DFT code", "energy_above_hull_meV_per_atom": 0, "magnetic_order": "ferromagnetic", "kind_of_order_is_decided_in_this_method": false}, "notes_on_the_results": {"notes": ["Within 1.5 eV of the Fermi level the density of states, per eV and atom and averaged over about 0.1 eV, is highest (2.41) at the upper end of that range. Unaveraged, it is under 0.002, as in a gap or a very light band, from about −4.12 to −0.87 eV.", "The remaining notes are on the crystal's structure and ground state.", "The magnetic order is undecided, since the lowest states are too close to rank with confidence."]}, "run_times": {"this_property": ["Our DFT code, r²SCAN+rVV10 single point with density of states (8 atoms, 363 k-points, 2,000-point k-mesh for the density of states, spin-polarised): 50 s on 16 vCPUs (Intel Xeon)."]}}